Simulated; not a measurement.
{"formula": "BaMgCdCl6", "space_group": "P-31c", "property": "effective masses", "method": {"name": "r²SCAN+rVV10 without spin–orbit coupling or phonons, as the bare bands' conductivity masses, averaged over each edge's carriers at 300 K", "program": "The DFT code and BoltzTraP2 26.3.1", "known_error": "We have no test on bands as narrow as its holes', whose masses depend strongly on the functional, and whose real carriers often hop as small polarons, while in our tests the electrons' masses of 12 semiconductors were 8% off HSE06's."}, "notes": ["A carrier's mass is the harmonic mean over directions.", "The distance to the next band is the least at one k-point, among the states within 0.1 eV of the edge.", "Spin–orbit coupling splits a degenerate valence top, and can make the holes' density-of-states mass lighter.", "The remaining notes are on the crystal's structure and ground state.", "The gap of a halide in r²SCAN+rVV10 is typically 25 to 35% too narrow, by our tests."], "values": {"electron_mass_mₑ": 0.58, "electron_masses_by_direction_mₑ": {"in the ab plane": 0.54, "along c": 0.67}, "electron_density_of_states_mass_mₑ": 0.55, "effective_density_of_conduction_states_at_300_K_per_cm3": 1e+19, "conduction_bottom_at": "Γ", "distance_to_the_next_conduction_band_eV": 0.31, "hole_mass_mₑ": 8.9, "hole_masses_by_direction_mₑ": {"in the ab plane": 7.2, "along c": 17}, "hole_density_of_states_mass_mₑ": 13, "effective_density_of_valence_states_at_300_K_per_cm3": 1.1e+21, "valence_top_at": "Γ", "distance_to_the_next_valence_band_eV": 0.0}, "structure": {"cell": {"a": 6.657, "c": 13.11}, "sites": [["Ba", "2b", 0, 0, 0], ["Mg", "2c", "1/3", "2/3", 0.25], ["Cd", "2d", "2/3", "1/3", 0.25], ["Cl", "12i", 0.0133, 0.3775, 0.1385]], "relaxed_in": "r²SCAN+rVV10", "starting_structure": "a calculated one from the Alexandria database"}, "ground_state": {"method": "r²SCAN+rVV10", "program": "dft", "energy_above_hull_meV_per_atom": 41, "magnetic_order": "none"}, "notes_on_the_results": {"notes": ["Two bands meet at the valence top, to within 5 meV."]}, "run_times": {"this_property": ["r²SCAN+rVV10 single point with band energies, 5 runs (18 atoms, 32 k-points): from 11 s (bands at 24 k-points) to 57 s (bands at 320 k-points) on 16 vCPUs, summing to 2.8 min.", "BoltzTraP2, band interpolation and Boltzmann transport (18 atoms, 13 bands, 211 irreducible k-points): 4 s on 4 vCPUs (AMD EPYC).", "Together these used 44 vCPU-minutes."]}}